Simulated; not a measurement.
{"formula": "ScTaO4", "space_group": "Pnc2", "property": "vacancy", "of": {"defect": "Sc vacancy", "charge": 0}, "method": {"name": "r²SCAN supercell, relaxed in a fixed cell", "program": "dft", "known_error": "In 25 pure metals the vacancy's energy was 0.3 eV from the measured one on average and up to 1.1 eV off, and five vacancies other than O's in compounds with a gap were 0.2 to 1.1 eV too low; no alloy or metallic compound was checked, and of magnetic compounds only two oxides, whose O vacancies were 0.3 and 0.9 eV too high."}, "notes": ["It is in a supercell of 96 atoms that repeats every 11.1 Å.", "In the compound the chemical potential of Sc is at most its element's, and wherever it is lower, the vacancy costs less by as much.", "Only the neutral defect was calculated, though in a crystal with a gap a charged one may cost less.", "The values leave out spin–orbit coupling.", "The remaining notes are on the crystal's structure and ground state.", "In a wide-gap oxide of Ti, V, Nb, Ta, Mo or W, the gap in r²SCAN is typically 0 to 15% below the measured edge of absorption, by our tests."], "caution": "Some of these results are doubtful; see the notes after them.", "values": {"formation_energy_with_its_atom_put_in_its_element_eV": 13.72, "the_same_with_no_atom_moved_eV": 16.24, "element_as": "hcp Sc (space group P6_3/mmc, ferromagnetic in r²SCAN, unlike the real metal; the moments lower that metal by about 40 meV per Sc atom)", "change_of_net_moment_muB": 1.0}, "structure": {"cell": {"a": 5.141, "b": 4.781, "c": 5.686}, "sites": [["Sc", "2a", 0, 0, 0], ["Ta", "2b", 0.5, 0, 0.354], ["O", "4c", 0.1862, 0.212, 0.2857], ["O", "4c", 0.342, 0.738, 0.5638]], "relaxed_in": "r²SCAN", "starting_structure": "a calculated one from the Alexandria database"}, "ground_state": {"method": "r²SCAN", "program": "dft", "energy_above_hull_meV_per_atom": 17, "magnetic_order": "none"}, "notes_on_the_results": {"notes": ["Relaxing moves the nearest atoms: 6 O by between 0.18 Å inwards and 0.18 Å outwards. That counts only the distance from the site, and the whole move is up to 0.77 Å. The distances that shorten by 0.4 Å or more, to under 3.6 Å, are 1 O–O from 2.79 to 1.32 Å, 2 O–Ta from 3.69 to 3.16 Å, 2 O–Sc from 3.74 to 3.19 Å and 2 O–O from 4.18 to 3.44 Å.", "The crystal's gap in r²SCAN is 4.15 eV, and the vacancy leaves 1.0 empty states in it, about 1.4 eV above the valence band.", "Many real oxides, nitrides and halides trap a hole on one or two anions beside a cation's vacancy, and a functional without exact exchange tends to spread it. So such a vacancy's empty levels may lie much deeper in the gap, and nothing here shows that it is a shallow acceptor.", "A learned potential (PET-OMat) gave DFT its first guess. It also pushed the atoms around this vacancy to look for other minima, and the lowest that it reached in that way led DFT to the form that counts. Such a search can miss a still lower one. Seven further starting structures for DFT had a new bond between two of the vacancy's anions, or one anion moved into the empty site. Those gave no clearly lower form. Also relaxed: the same site from a starting structure with bonded anions, 0.18 eV higher (its largest move is O's 1.34 Å, its shortest new contact is O–O at 1.32 Å and its highest filled level lies about 0.3 eV above the valence band); the same site from a starting structure with an anion in the empty site, 0.64 eV higher (its largest move is O's 2.13 Å, its shortest new contact is O–O at 1.32 Å and its highest filled level lies about 1.6 eV above the valence band); the same site from a starting structure with an anion in the empty site, 1.10 eV higher (its largest move is O's 1.79 Å, its shortest new contact is O–O at 1.34 Å and its highest filled level lies about 1.1 eV above the valence band); the same site from a starting structure with bonded anions, 1.13 eV higher; the same site from a starting structure with bonded anions, 1.37 eV higher; the same site from its first guess, 1.42 eV higher.", "The remaining notes are on the crystal's structure and ground state.", "The crystal lies 17 meV per atom above another structure of this formula, one from the Materials Project in space group P2/c."]}, "run_times": {"this_property": ["The learned potential PET-OMat, relaxations of a supercell with a vacancy (95 atoms, 1 defect position): 1.9 min on 16 vCPUs (AMD EPYC).", "r²SCAN relaxation in a fixed cell, 21 runs (4 k-points): from 23 s (96 atoms, 5 steps) to 2.0 min (95 atoms, 20 steps) on 16 vCPUs (AMD EPYC), summing to 19 min.", "r²SCAN single point, 24 runs (95 atoms, spin-polarised): from 18 s to 70 s (both of those: 4 k-points) on 16 vCPUs, summing to 13 min.", "r²SCAN single point, 2 runs (12 atoms): 5 s (32 k-points) and 6 s (128 k-points) on 4 vCPUs (AMD EPYC).", "Together these used 9.0 vCPU-hours.", "Its runs, timed or not, include those on the perfect crystal, but not any shared ones behind its element's energy."]}}